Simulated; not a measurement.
{"formula": "CaAg2CoF6", "space_group": "P2_1/c", "property": "electric field gradients and quadrupole couplings", "method": {"name": "r²SCAN+U (U = 2.3 eV on Co)", "program": "dft", "known_error": "In our tests on 74 crystals, none a known magnet or with a U, 83 quadrupole couplings lay typically 10% from the measured ones, but small ones can be far off, and in four salts with nearly degenerate d orbitals Fe's Mössbauer splittings were mostly 1.6 to 3 times too large."}, "notes": ["The gradients are for atoms at rest. Vzz is the tensor's principal value of largest size. A coupling is the size of eQVzz/h, for the isotope's tabulated quadrupole moment Q (Stone, IAEA, INDC(NDS)-0833, 2021). A site's number counts its element's sites in the structure's order.", "The gradients are those of the magnetic state, whose order, uneven filling of the orbitals or slight distortion can give a site a gradient or an asymmetry that the structure's symmetry forbids. Where it makes a site's atoms differ, the largest is given. An NQR line leaves out the hyperfine field of that order, which would split it.", "The remaining notes are on the crystal's structure and ground state.", "In our tests on five chlorides and bromides, the gap in r²SCAN with a U was up to 1.5 eV too narrow. We have tested no fluoride, whose gap may be several eV too narrow.", "r²SCAN+U can choose the wrong magnetic order, or give one to a crystal that really has none."], "caution": "Some of these results are doubtful; see the notes after them.", "values": {"sites": {"Ag": {"Vzz_1e21_V_per_m2": -3.21, "asymmetry": 0.71}, "Ca": {"Vzz_1e21_V_per_m2": 0.81, "asymmetry": 0.07, "isotope": "43Ca", "quadrupole_coupling_size_MHz": 0.799, "highest_NQR_line_MHz": 0.171}, "Co": {"Vzz_1e21_V_per_m2": 9.54, "asymmetry": 0.1, "Vzz_axis": "at 55° to its shortest bond (to F)", "isotope": "59Co", "quadrupole_coupling_size_MHz": 96.9, "highest_NQR_line_MHz": 20.7}, "F1": {"Vzz_1e21_V_per_m2": -3.35, "asymmetry": 0.87}, "F2": {"Vzz_1e21_V_per_m2": 3.09, "asymmetry": 0.64}, "F3": {"Vzz_1e21_V_per_m2": 3.69, "asymmetry": 0.49}}}, "structure": {"cell": {"a": 5.751, "b": 5.867, "c": 9.953, "beta": 124.86}, "sites": [["Ag", "4e", 0.2677, 0.0496, 0.751], ["Ca", "2a", 0, 0, 0], ["Co", "2d", 0.5, 0, 0.5], ["F", "4e", 0.1528, 0.0417, 0.263], ["F", "4e", 0.2765, 0.6956, 0.0585], ["F", "4e", 0.3673, 0.2187, 0.0594]], "relaxed_in": "r²SCAN+U (U = 2.3 eV on Co)", "starting_structure": "a calculated one from the Alexandria database"}, "ground_state": {"method": "r²SCAN+U", "program": "dft", "energy_above_hull_meV_per_atom": 36, "magnetic_order": "ferromagnetic", "kind_of_order_is_decided_in_this_method": false}, "notes_on_the_results": {"notes": ["Among the atoms of Co, Vzz lies along 2 different directions.", "By Löwdin's projections, Co's d orbitals hold 7.18 electrons, and dxy + dx²−y² − (dxz + dyz)/2 − dz² is +0.33, with z along the axis of Vzz. These counts move charge from anions to cations, so they compare only between sites with like neighbours, and to about 0.03 electron. A positive imbalance makes Vzz more positive, but uneven p orbitals, which aren't counted, often outweigh it.", "Where the asymmetry is near 1, Vzz's sign and axis say little.", "The remaining notes are on the crystal's structure and ground state.", "The magnetic order is undecided, since the lowest states are too close to rank with confidence.", "The electrons with a U may settle in several states, and this is the lowest that a search found in this cell."]}, "run_times": {"this_property": ["r²SCAN+U single point with electric field gradients (20 atoms, 150 k-points, spin-polarised): 39 s on 16 vCPUs (AMD EPYC).", "r²SCAN+U single point (20 atoms, 150 k-points, spin-polarised): 48 s on 16 vCPUs (AMD EPYC).", "Together these used 23 vCPU-minutes."]}}